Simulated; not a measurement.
{"formula": "Hf3IrAl3Ge2", "space_group": "P-62m", "property": "Mössbauer parameters", "of": {"nucleus": "193Ir"}, "method": {"name": "r²SCAN", "program": "dft", "known_error": "These runs use the DFT code's usual PAW data, as the ground state did."}, "notes": ["The hyperfine field rests on the calculated magnetic order, leaves out its orbital and dipolar parts, which can be as large, and isn't given as a value. It has hardly been tested at this nucleus, and may be several times off.", "Spin–orbit coupling is left out, which can move the gradients at and beside Hf and Ir. In our tests it moved some heavy elements' by next to nothing, and Bi's in Bi₂Se₃ by over half.", "The gradients are those of the magnetic state, whose order, uneven filling of the orbitals or slight distortion can give a site a gradient or an asymmetry that the structure's symmetry forbids."], "caution": "The crystal's structure or ground state is in some doubt; see the notes after the results.", "values": {"sites": {"Ir": {"isomer_shift_mm_per_s": 1.42, "quadrupole_splitting_mm_per_s": -0.53, "Vzz_1e21_V_per_m2": -3.44, "asymmetry": 0, "Vzz_axis": "along c", "contact_hyperfine_field_T": null}}}, "structure": {"cell": {"a": 6.674, "c": 3.972}, "sites": [["Hf", "3f", 0.4115, 0, 0], ["Ir", "1a", 0, 0, 0], ["Al", "3g", 0.7611, 0, 0.5], ["Ge", "2d", "1/3", "2/3", 0.5]], "relaxed_in": "r²SCAN", "starting_structure": "a calculated one from the Alexandria database"}, "ground_state": {"method": "r²SCAN", "program": "dft", "energy_above_hull_meV_per_atom": 79, "magnetic_order": "ferromagnetic"}, "notes_on_the_results": {"notes": ["The parameters are for atoms at rest. Velocities are for the γ ray of 73 keV. The splitting has the sign of eQVzz, for the ground level's tabulated quadrupole moment Q of +751 mb (Stone, IAEA, INDC(NDS)-0833, 2021).", "At Ir the calculation gives a contact hyperfine field of +32.8 T, counted as positive along the crystal's net spin moment.", "By Löwdin's projections in the DFT code, Ir's d orbitals hold 8.12 electrons, and dxy + dx²−y² − (dxz + dyz)/2 − dz² is −0.04, with z along the axis of Vzz. These counts move charge from anions to cations, so they compare only between sites with like neighbours, and to about 0.03 electron. A positive imbalance makes Vzz more positive, but uneven p orbitals, which aren't counted, often outweigh it.", "The isomer shift is against Ir metal, from the density at the nucleus by a straight line that is fitted to the measured shifts of 7 sites. So few sites make the known error itself unsure, and five of them are complex ions, which we calculated in salts of our own choice.", "The remaining notes are on the crystal's structure and ground state.", "DFT often gives a metal weak moments that the real one lacks, so this one's may not be real.", "We don't give the band gap with spin–orbit coupling, which is in doubt."]}, "run_times": {"this_property": ["r²SCAN single point with electric field gradients (9 atoms, 3,024 k-points, spin-polarised): 2.5 min on 16 vCPUs (Intel Xeon).", "r²SCAN single point with electric field gradients on a coarser k-mesh as a check (9 atoms, 1,600 k-points, spin-polarised): 5.7 min on 4 vCPUs (Intel Xeon).", "r²SCAN single point (9 atoms, 832 k-points, spin-polarised): 1.9 min on 4 vCPUs (AMD EPYC).", "Together these used 71 vCPU-minutes."]}}